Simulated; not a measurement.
{"formula": "BaZnP2O7", "space_group": "P-1", "property": "point defect", "of": {"defect": "Ba vacancy"}, "method": {"name": "r²SCAN supercell at one k-point, searched from several starting structures in PBEsol, corrected for its size, and set against HSE06's band edges", "program": "VASP 6.6.1, with our DFT code for the band edges and the permittivity, and pydefect 0.10.1 for the correction", "known_error": "This sort of defect wasn't checked systematically, but donors' levels deeper than 0.1 eV were 0.4 eV from measured ones on average, and anion vacancies' 0.6 eV, and localised holes were up to 0.8 eV too deep; formation energies were 0.5 eV off for Schottky and Frenkel pairs, nearly all in halides, and a like calculation of neutral oxygen vacancies was 0.8 eV off."}, "notes": ["Charges from +2 to −2 were calculated, in a supercell of 88 atoms whose images lie 10.3 Å apart. There, at one mean-value k-point, away from Γ, VASP relaxed 55 defect structures with PBEsol, and then, with r²SCAN, the best at each charge that the defect held. A relaxation stops, often at its first step in the second functional, once it is predicted to gain under 4 meV more in the first or 8 meV in the second, and that gain is counted. One that runs out of steps may have up to 50 meV left. The size correction (after Kumagai and Oba) uses a static permittivity of 7.0 to 10.5 by axis.", "The remaining notes are on the crystal's structure and ground state.", "The gap in r²SCAN is typically 20 to 30% too narrow, by our tests."], "caution": "Some of these results are doubtful; see the notes after them.", "values": {"host_band_gap_eV": 6.51, "stable_charges": [1, 0, -1, -2], "further_charges_may_be_stable": true, "transition_levels": [{"charges": "+1/0", "above_valence_band_eV": 0.34, "below_conduction_band_eV": 6.17}, {"charges": "0/-1", "above_valence_band_eV": null, "below_conduction_band_eV": null}, {"charges": "-1/-2", "above_valence_band_eV": 2.01, "below_conduction_band_eV": 4.5, "kind": "hole localised at the defect"}], "formation_energy_with_fermi_level_at_valence_band_top_eV": {"+1": 3.95, "0": 4.29, "-1": 4.79, "-2": 6.8}, "formation_energy_with_fermi_level_in_mid_gap_eV": 0.29, "growth_for_these_energies": {"favours_the_defect": "most", "chemical_potentials_from_elements_at_0_K_eV": {"Ba": -7.81}, "in_equilibrium_with": ["O₂ gas at 1000 K and 1 bar", "solid ZnP₂O₆ from the Materials Project"]}, "opposite_growth": {"chemical_potentials_from_elements_at_0_K_eV": {"Ba": -4.74}, "in_equilibrium_with": ["solid BaZn₂(PO₄)₂ from the Materials Project", "solid Ba₂P₂O₇ from the Materials Project", "solid ZnP₂ from the Materials Project"], "adds_to_formation_energy_eV": 3.06}, "unpaired_electrons": {"+1": 1, "0": 0, "-1": 1, "-2": 0}, "capture_of_a_carrier": {"charge_before": -1, "captures": "electron", "zero_phonon_line_eV": 4.5, "relaxation_energy_eV": 1.4, "mean_phonon_energy_meV": 91, "huang_rhys_factor": null, "classical_barrier_to_nonradiative_capture_eV": 1.72, "emission_peak_if_radiative_eV": 3.1, "emission_width_at_300_K_eV": 0.87}}, "structure": {"cell": {"a": 5.311, "b": 7.357, "c": 7.595, "alpha": 102.57, "beta": 92.5, "gamma": 94.11}, "sites": [["Ba", "2i", 0.2018, 0.2765, 0.4317], ["Zn", "2i", 0.2007, 0.1119, 0.8946], ["P", "2i", 0.2972, 0.7689, 0.2855], ["P", "2i", 0.2949, 0.6887, 0.8998], ["O", "2i", 0.0677, 0.8857, 0.2974], ["O", "2i", 0.1112, 0.8447, 0.9061], ["O", "2i", 0.2153, 0.5218, 0.7534], ["O", "2i", 0.2702, 0.6275, 0.0901], ["O", "2i", 0.2951, 0.6521, 0.426], ["O", "2i", 0.4315, 0.2311, 0.1031], ["O", "2i", 0.4559, 0.1087, 0.7033]], "relaxed_in": "r²SCAN", "starting_structure": "a measured one from the Crystallography Open Database"}, "ground_state": {"method": "r²SCAN", "program": "our DFT code", "energy_above_hull_meV_per_atom": 0, "magnetic_order": "none"}, "notes_on_the_results": {"notes": ["Aligned by the mean electrostatic potential, HSE06's valence-band top lies 0.87 eV below r²SCAN's, and its conduction-band bottom 0.40 eV above r²SCAN's, whose gap is 5.24 eV with the supercell's settings. Unless it is said below, a deep level stays put while those edges move, so its depth changes by that edge's shift.", "The level (0/−1) isn't settled, since if the localised hole comes out too deep, it comes out too near the valence band. The crossing (0/−2) doesn't depend on that, and lies 1.26 eV above the valence-band top. At the level (−1/−2) the hole is localised on a single O (one with 1 Ba and 1 P neighbours). Its energy is taken from the orbital that it empties, in the distorted cell with that orbital filled, since r²SCAN would spread it out, and moves with the valence-band top from r²SCAN to HSE06.", "At a charge of −2, its 10 nearest O (at first 2.70 to 3.19 Å away) move about 0.1 Å outwards. At a charge of 0, one O atom nearby moves 1.4 Å, and then has 1 O at 1.50 Å and 1 P at 1.64 Å, while one other O atom moves 1.4 Å towards the site. At a charge of +1, with one unpaired electron and 65% of the atoms' spin on one O, one O atom nearby moves 2.1 Å, and then has 1 O at 1.36 Å. At a charge of −1 the defect has the localised hole. 76% of its orbital is on one O, with 17% in all on two more O nearby. The first O's bond to P, of 1.48 Å, lengthens by 0.08 Å, and its bond to Ba, of 2.93 Å, lengthens by 0.44 Å. The O moves 0.30 Å relative to those neighbours.", "At a charge of −1 the defect can capture an electron from the conduction-band bottom, which frees 4.50 eV. The atoms then move, by 4.3 amu^½ Å in mass-weighted distance, and give 1.40 eV to phonons, so the emission peaks at 3.10 eV. Of that relaxation, 0.43 eV is the correction for the cell's size, mostly for the ions' polarisation beyond it. The motion and its forces are only those within the cell. By the forces that set off that motion, the phonons' mean energy is 91 meV, and so the Huang–Rhys factor is 15. That makes the band 0.84 eV wide at half its height in the cold, and 0.87 eV at 300 K. The two states' parabolas cross 1.7 eV up, which is the classical barrier to capture without light. Any error in HSE06's gap passes into these energies. Stiff modes rule the phonons' mean energy, and far softer ones the atoms' motion, so that Huang–Rhys factor can't be trusted. The electron is taken from its band's edge, though by this method it first traps itself in this crystal, by 0.44 eV, which would lower the zero-phonon line by as much. In our tests in GaN, this method's emission peaks were 0.15 to 0.9 eV too low.", "At a charge of +2 and 0 at least one starting structure didn't settle, or rearranged the whole cell, and is left out. At a charge of 0 or above, the vacancy's holes can bond the anions around it in many ways. So further starting structures brought those anions together, or moved one towards the empty site. The most promising new structures, if any, were also relaxed in r²SCAN, and count where it finds them clearly lower. A still lower one isn't ruled out.", "With the Fermi level at the valence-band top, Zn on Ba's site and a distant vacancy of Zn together cost 1.3 eV less, so there this vacancy may turn into such a pair. By this method a hole also traps itself in the perfect crystal, by 0.73 eV, so no more than the rest of its depth binds it to the defect.", "These numbers aren't settled, and are only for information. Counted from the valence-band top, the runs put the level (0/−1) at 0.50 eV.", "O₂ is taken as no richer than at 1000 K and 1 bar, and all else is at 0 K. With the Fermi level less than 3.11 eV below the conduction-band bottom its energy is below zero, so it would form until it had pushed the Fermi level back.", "The level (+1/0) lies inside r²SCAN's own valence band, and would leave the gap if it moved with that edge to HSE06's. The charge −1 may not be stable, since its hole moves with a band edge that may lie far beyond HSE06's. By this method, the last hole at a charge of +1 is bound hardly more deeply, if at all, than one that traps itself in the perfect crystal, which gains 0.73 eV with its self-interaction avoided. So it may belong or pass to the host, and that charge may not be stable. The charge 0 is stable by only 0.08 eV, which is within this method's error, so it may not be stable at all. Only the nearest neighbours are listed, so longer bonds may be left out. HSE06 often makes so wide a gap too narrow, by a few tenths of an eV or, in the widest, by over 2 eV, so levels may lie further from one edge or both than is given, and one just inside the true gap may be missed. The edges' error also passes into the formation energies of charged states, and of those with a shallow or localised carrier."]}, "run_times": {"this_property": ["Our DFT code, r²SCAN single point (22 atoms, 36 k-points): 15 s on 4 vCPUs (AMD EPYC).", "Our DFT code, HSE06 single point with band energies (22 atoms, 24 k-points, bands at 1 k-point): 89 s on 16 vCPUs (AMD EPYC).", "Our DFT code, r²SCAN single point with band energies (22 atoms, 72 k-points, bands at 4 k-points): 10 s on 16 vCPUs (AMD EPYC).", "Our DFT code, r²SCAN DFPT Γ-point phonons, permittivity and Born charges with their ground state (22 atoms, 36 k-points, further k-points of its own for the field's response): 50 s on 16 vCPUs (AMD EPYC).", "pydefect, finite-size charge corrections, 42 runs: 2 to 6 s each on 4 vCPUs, summing to 1.8 min.", "Its runs, timed or not, include those on the perfect crystal, and any on an element, but not those behind its hull of competing phases."]}}